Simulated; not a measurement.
{"formula": "InZr4N3", "space_group": "P6_3/mmc", "property": "plasma frequency and Fermi velocity", "method": {"name": "r²SCAN", "program": "The DFT code and BoltzTraP2 26.3.1", "known_error": "In our tests on 28 metals, its plasma frequencies missed the measured ones by 13% in the median and were mostly too high, most of all in the magnets Fe and FeSn, at 1.7 and 2.6 times the measured."}, "notes": ["BoltzTraP2 interpolated the bands from 616 irreducible k-points. The sums over the Fermi surface are at 300 K, without spin–orbit coupling. The plasma frequency is Drude's, unscreened. All electrons are taken to have one mean free path λ, which isn't calculated. Correlations that make electrons heavier are left out."], "structure": {"cell": {"a": 3.259, "c": 25.593}, "sites": [["In", "2c", "1/3", "2/3", 0.25], ["Zr", "4e", 0, 0, 0.1527], ["Zr", "4f", "1/3", "2/3", 0.0533], ["N", "2a", 0, 0, 0], ["N", "4f", "1/3", "2/3", 0.6028]], "relaxed_in": "r²SCAN", "starting_structure": "a calculated one from the Open Quantum Materials Database"}, "values": {"plasma_frequency_eV": 2.46, "rms_fermi_velocity_1e5_m_per_s": 3.64, "resistivity_times_mean_free_path_1e-16_ohm_m2": 31.9, "lowest_plasma_frequency_eV": 2.42, "highest_plasma_frequency_eV": 2.55, "resistivity_times_mean_free_path_along_best_axis_1e-16_ohm_m2": 30.4, "resistivity_times_mean_free_path_along_worst_axis_1e-16_ohm_m2": 32.7}, "ground_state": {"method": "r²SCAN", "program": "dft", "energy_above_hull_meV_per_atom": 0, "magnetic_order": "none"}, "notes_on_the_results": {"notes": ["The plasma frequency is 2.42 eV in the ab plane and 2.55 along c, with a root mean square of 2.46.", "The resistivity times λ is 32.7 × 10⁻¹⁶ Ω m² in the ab plane and 30.4 along c, with a harmonic mean of 31.9."]}, "run_times": {"this_property": ["r²SCAN single point with band energies, 7 runs (16 atoms, 288 k-points): from 9 s (bands at 48 k-points) to 27 s (bands at 616 k-points) on 16 vCPUs (AMD EPYC), summing to 2.4 min.", "BoltzTraP2, band interpolation and Boltzmann transport, 4 runs (16 atoms, 10 bands): from 4 s (48 irreducible k-points) to 9 s (616 irreducible k-points) on 4 vCPUs (AMD EPYC), summing to 21 s.", "Together these used 40 vCPU-minutes."]}}